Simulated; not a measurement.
{"formula": "ScGaAl2", "space_group": "P4/mmm", "property": "Bader charges", "method": {"name": "r²SCAN, with Bader's analysis of the density", "program": "our DFT code", "known_error": "In our tests on over 100 crystals, our DFT code's and VASP's mean charges of an element differed by 0.01 e in the median, and by about 0.3 e at most, in perchlorates, where our DFT code's match a calculation with all the electrons."}, "notes": ["A Bader charge is not an oxidation state: in a salt it's usually smaller, and in an alloy it also counts how the atoms share the space.", "Our own script averages the atoms' charges, and gives any maximum of the density on a bond between two like atoms of a non-metal or metalloid to those atoms.", "Electrons between the atoms, as in an electride, count as an atom's unless the density has a maximum there."], "structure": {"cell": {"a": 4.065, "c": 4.072}, "sites": [["Sc", "1a", 0, 0, 0], ["Ga", "1c", 0.5, 0.5, 0], ["Al", "2e", 0, 0.5, 0.5]], "relaxed_in": "r²SCAN", "starting_structure": "a calculated one from the Alexandria database"}, "values": {"mean_charges_e": {"Sc": 1.29, "Ga": -1.13, "Al": -0.08}, "mean_basin_volumes_Å3": {"Sc": 11.3, "Ga": 21.8, "Al": 17.1}}, "ground_state": {"method": "r²SCAN", "program": "our DFT code", "energy_above_hull_meV_per_atom": 0, "magnetic_order": "none"}, "run_times": {"this_property": ["Our DFT code, r²SCAN single point with Bader charges (4 atoms, 3,136 k-points): 13 s on 4 vCPUs (AMD EPYC)."]}}